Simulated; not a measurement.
{"formula": "Ag6Zn4Al", "space_group": "Cmcm", "property": "plasma frequency and Fermi velocity", "method": {"name": "r²SCAN", "program": "The DFT code and BoltzTraP2 26.3.1", "known_error": "In our tests on 28 metals, its plasma frequencies missed the measured ones by 13% in the median and were mostly too high, most of all in the magnets Fe and FeSn, at 1.7 and 2.6 times the measured."}, "notes": ["BoltzTraP2 interpolated the bands from 5775 irreducible k-points. The sums over the Fermi surface are at 300 K, without spin–orbit coupling. The plasma frequency is Drude's, unscreened. All electrons are taken to have one mean free path λ, which isn't calculated. Correlations that make electrons heavier are left out."], "caution": "The crystal's structure or ground state is in some doubt; see the notes after the results.", "structure": {"cell": {"a": 4.237, "b": 8.149, "c": 20.512}, "sites": [["Ag", "4a", 0, 0, 0], ["Ag", "4c", 0, -0.0795, 0.25], ["Ag", "8f", 0, 0.3729, 0.5917], ["Ag", "8f", 0, 0.2522, 0.1791], ["Zn", "8f", 0, -0.0602, 0.1247], ["Zn", "8f", 0, 0.313, 0.0445], ["Al", "4c", 0, 0.5978, 0.25]], "relaxed_in": "r²SCAN", "starting_structure": "a calculated one from the Alexandria database"}, "values": {"plasma_frequency_eV": 7.38, "rms_fermi_velocity_1e5_m_per_s": 12.4, "resistivity_times_mean_free_path_1e-16_ohm_m2": 11.5, "lowest_plasma_frequency_eV": 6.16, "highest_plasma_frequency_eV": 8.24, "resistivity_times_mean_free_path_along_best_axis_1e-16_ohm_m2": 9.4, "resistivity_times_mean_free_path_along_worst_axis_1e-16_ohm_m2": 15.8}, "ground_state": {"method": "r²SCAN", "program": "dft", "energy_above_hull_meV_per_atom": 66, "magnetic_order": "none"}, "notes_on_the_results": {"notes": ["The plasma frequency is 8.24 eV along b, 7.57 along a and 6.16 along c, with a root mean square of 7.38. On their own k-mesh, these sums have 0.22 states per eV and atom at the Fermi level.", "The resistivity times λ is 9.40 × 10⁻¹⁶ Ω m² along b, 11.0 along a and 15.8 along c, with a harmonic mean of 11.5.", "The remaining notes are on the crystal's structure and ground state.", "The crystal's relaxation moved far from the starting structure."]}, "run_times": {"this_property": ["r²SCAN single point with band energies, 27 runs (22 atoms, 120 k-points): from 28 s (bands at 54 k-points) to 3.5 min (bands at 481 k-points) on 16 vCPUs, summing to 56 min.", "BoltzTraP2, band interpolation and Boltzmann transport, 5 runs (22 atoms, 14 bands): from 14 s (54 irreducible k-points) to 44 s (2,036 irreducible k-points) on 4 vCPUs (Intel Xeon), summing to 2.1 min.", "BoltzTraP2, band interpolation and Boltzmann transport (22 atoms, 14 bands, 5,775 irreducible k-points): 2.0 min on 32 vCPUs (AMD EPYC).", "Together these used 16 vCPU-hours."]}}